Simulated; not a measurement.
{"formula": "La5Ni2Cu5", "space_group": "C2/m", "property": "orbital make-up of the electronic states", "method": {"name": "r²SCAN, with Löwdin's projections of the states", "program": "our DFT code", "known_error": "In our tests on 61 crystals, our DFT code and VASP agreed within 0.05 eV on a centre and 1 point on a share nine times in ten, but another choice of orbitals often changes a share by 10 to 60% of itself, and typically moves a centre by 0.1 eV, or by 0.3 for an early metal's d and 0.7 for a metal's p."}, "notes": ["Our DFT code projects the states on free atoms' orbitals, made orthogonal by Löwdin's method, and our own script averages over energy, so counts and shares are approximate.", "A shell's centre is the mean energy of the middle 80% of its filled states, over all its element's atoms, and its marks are the means around their 10% and 90% points. Its count includes its share of the bonds, so a formally empty shell has one too.", "Energies are from the Fermi level, and states are counted down to −12 eV, or −17 for La 5d. A shell may have gaps between its marks, so its centre is a mean and needn't be a level. Weight in a distant band can pull a mark far out, and the centre too.", "Densities of states are of both spins, and are converged to about 5%, except beside narrow peaks and in dips. Those at the Fermi level are averaged over about 0.1 eV, so beside a steep edge they take in its tail.", "The rest of the states lies in shells that aren't named, such as most elements' outer s, or in no orbital, as between the atoms. Most metals' empty p shells aren't projected on, so their neighbours' counts and shares take in part of that weight.", "The d shell of La is wide enough to take in part of the neighbours' states, so its weight in the filled states and at the Fermi level can be too high.", "The f shell of La is empty in the free atom, so its count is mixed in from other states, and its weight in the filled states and at the Fermi level depends much on the projection."], "values": {"filled_shells": {"La 5d": {"electrons_per_atom": 2.4, "centre_eV": -2.02, "lower_mark_eV": -4.1, "upper_mark_eV": -0.2}, "La 4f": {"electrons_per_atom": 0.2, "centre_eV": -1.7, "lower_mark_eV": -3.5, "upper_mark_eV": -0.2}, "Ni 3d": {"electrons_per_atom": 8.9, "centre_eV": -1.7, "lower_mark_eV": -2.9, "upper_mark_eV": -1.1}, "Cu 3d": {"electrons_per_atom": 9.7, "centre_eV": -3.18, "lower_mark_eV": -3.7, "upper_mark_eV": -2.4}}, "states_at_the_fermi_level_per_eV_per_atom": 0.76, "mean_states_per_eV_per_atom_in_ranges_from_the_fermi_level": {"−1.5 to 0 eV": 0.74, "−0.3 to 0 eV": 0.75, "0 to 0.3 eV": 0.7, "0 to 1.5 eV": 1.0}, "shares_at_the_fermi_level_percent": {"La 5d": 59, "Ni 3d": 8, "La 4f": 6, "Cu 3d": 5, "the rest": 22}, "states_at_the_fermi_level_per_eV_per_atom_of_its_element": {"La 5d": 1.08, "La 4f": 0.1, "Ni 3d": 0.38, "Cu 3d": 0.088}}, "structure": {"cell": {"a": 15.658, "b": 4.013, "c": 11.468, "beta": 131.97}, "sites": [["La", "2a", 0, 0, 0], ["La", "4i", 0.3018, 0, 0.4064], ["La", "4i", 0.3846, 0, 0.1875], ["Ni", "4i", 0.3864, 0, 0.7379], ["Cu", "2c", 0, 0, 0.5], ["Cu", "4i", 0.0693, 0, 0.3338], ["Cu", "4i", 0.2922, 0, 0.8517]], "relaxed_in": "r²SCAN", "starting_structure": "a calculated one from the Alexandria database"}, "ground_state": {"method": "r²SCAN", "program": "our DFT code", "energy_above_hull_meV_per_atom": 46, "magnetic_order": "none"}, "notes_on_the_results": {"notes": ["Within 1.5 eV of the Fermi level the density of states, per eV and atom and averaged over about 0.1 eV, is highest (1.85) at the lower end of that range. Within 1.5 eV of the Fermi level it is lowest (0.57) at −0.70 eV."]}, "run_times": {"this_property": ["Our DFT code, r²SCAN single point with density of states (12 atoms, 9×9×9 k-mesh, 17×17×17 k-mesh for the density of states): 4.7 min on 16 vCPUs (AMD EPYC)."]}}